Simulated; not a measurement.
{"formula": "HfMn2", "space_group": "P6_3/mmc", "property": "altermagnetism and spin splitting", "method": {"name": "r²SCAN", "program": "dft", "known_error": "Its classing of a given order agreed with a second analysis for all 137 antiferromagnets in our tests, so it is as sure as the calculated order and structure."}, "notes": ["The values leave out spin–orbit coupling.", "The remaining notes are on the crystal's structure and ground state.", "A non-collinear magnetic order, of which none was calculated, may be lower.", "r²SCAN can give a metal moments that are too large, or that the real one lacks, and can choose the wrong order.", "r²SCAN's large moments on Mn made several metals' volumes over 5% too large in our tests."], "caution": "The crystal's structure or ground state is in some doubt; see the notes after the results.", "values": {"is_altermagnet": false, "largest_spin_moment_within_a_sphere_μB": 3.19, "best_other_order_less_best_altermagnet_meV_per_magnetic_atom": -79}, "structure": {"cell": {"a": 5.154, "c": 8.262}, "sites": [["Hf", "4f", "1/3", "2/3", 0.0681], ["Mn", "2a", 0, 0, 0], ["Mn", "6h", 0.8289, 0.6578, 0.25]], "relaxed_in": "r²SCAN", "starting_structure": "a measured one from the Crystallography Open Database"}, "ground_state": {"method": "r²SCAN", "program": "dft", "energy_above_hull_meV_per_atom": 0, "magnetic_order": "antiferromagnetic"}, "notes_on_the_results": {"notes": ["In the calculated order, spins are opposed in 2/3 of the Mn2–Mn2 pairs at 2.51 Å and in all of the Mn1–Mn2 pairs at 2.57 Å. An element's sites are numbered as they come in the structure. The real crystal's pattern can be another.", "It isn't an altermagnet, since a translation takes one spin's atoms to the other's, which makes the two spins' bands the same at every k-point. Of the orders that were searched, the best altermagnet lies 79 meV per Mn higher. That compares the best order of each sort on the structure and k-points of the search's rougher runs, and so leaves out what each gains by relaxing.", "The remaining notes are on the crystal's structure and ground state.", "Its volume ends 7% larger than in the measured structure from which it began, which is beyond the usual error.", "In its magnetic order, a distortion strains the crystal by up to 1.3% and shifts atoms by up to 0.06 Å, which is averaged out in the structure that is given."]}}